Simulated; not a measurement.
{"formula": "Ag2BiAlS4", "space_group": "Pmn2_1", "property": "large polarons", "method": {"name": "r²SCAN, by Fröhlich's model and Feynman's solution of it, from the band masses, the Born charges and the vibrations at Γ", "program": "dft", "known_error": "In our tests on six simple semiconductors and halides, the electrons' coupling lay within 20% of the value that follows from measurements in five (listed by Devreese, arXiv:cond-mat/0004497) and was half of it in CuCl (whose measured phonon we took from memory), and holes, edges of d or f bands and compounds of Pb, Bi or Po weren't tested."}, "notes": ["Spin–orbit coupling is left out. Where an edge is made of the levels of Bi, other than s levels, it can change that carrier's mass severalfold, and the other values change with the mass.", "Masses are in electron masses, at the polar phonons' energy from each band edge, and α is the Fröhlich coupling. The model leaves out short-range forces, which can trap a carrier whatever its α.", "Here k is in the reciprocal vectors of the cell that is given.", "The remaining notes are on the crystal's structure and ground state.", "r²SCAN puts Cu's and Ag's filled d levels too high, so such a compound's gap is typically 0.6 to 1.1 eV too narrow, and can close.", "With spin–orbit coupling a gap in r²SCAN is usually too narrow, so it needn't be nearer the real one than the gap without."], "caution": "Some of these results are doubtful; see the notes after them.", "values": {"electron_frohlich_coupling": 1.07, "electron_polaron_binding_meV": 32, "electron_polaron_mass_m_e": 0.65, "hole_frohlich_coupling": 1.29, "hole_polaron_binding_meV": 40, "hole_polaron_mass_m_e": 0.99, "mean_longitudinal_polar_phonon_meV": 30}, "structure": {"cell": {"a": 8.925, "b": 6.715, "c": 6.375}, "sites": [["Ag", "4b", 0.2522, 0.1902, 0], ["Bi", "2a", 0, 0.2893, 0.4774], ["Al", "2a", 0, 0.6643, 0.9981], ["S", "2a", 0, 0.3439, 0.8862], ["S", "2a", 0, 0.6601, 0.3584], ["S", "4b", 0.2065, 0.8218, 0.8936]], "relaxed_in": "r²SCAN", "starting_structure": "a calculated one from the Alexandria database"}, "ground_state": {"method": "r²SCAN", "program": "dft", "energy_above_hull_meV_per_atom": 56, "magnetic_order": "none"}, "notes_on_the_results": {"notes": ["ε∞ is 6.92 and ε₀ is 13.1, and 1/ε∞ − 1/ε₀, as a mean over directions, is 0.0645. The longitudinal polar modes that screen most lie between 19 and 59 meV. One mean stands for them only roughly.", "Electrons, at a point near k = (0.01, 0.5, 0.41): the conductivity mass is 0.53, and α uses ⟨√m⟩² = 0.56. Summed over the polar modes, α is 1.07, and with a mean phonon of 30 meV the length √(ħ/2mω) is 15.0 Å. The polaron is bound by 32.5 meV, and its mass is 0.65. By direction and band, the masses run from about 0.33 to 0.99 or more, so one mass stands for them only roughly.", "Holes, at the zone-boundary point k = (0, 0.5, 0): the conductivity mass is 0.76, and α uses ⟨√m⟩² = 0.83. Summed over the polar modes, α is 1.29, and with a mean phonon of 30 meV the length √(ħ/2mω) is 12.3 Å. The polaron is bound by 40.0 meV, and its mass is 0.99. With the band's anisotropy, the coupling is taken to add to the polaron's mass as α = 1.43 would in a round band. By direction and band, the masses run from about 0.43 to 1.3 or more, so one mass stands for them only roughly. Another valley at the zone-boundary point k = (0.5, 0.5, 0.5), 0.07 eV further from the gap, is left out.", "With so narrow a calculated gap, ε∞ and a light band's mass can be far off, and the polarons' values with them."]}, "run_times": {"this_property": ["r²SCAN DFPT Γ-point phonons, permittivity and Born charges with their ground state (16 atoms, 36 k-points, 245-point k-mesh for the density and further k-points of its own for the field's response): 6.2 min on 16 vCPUs (Intel Xeon).", "r²SCAN single point with band energies, 2 runs (16 atoms, 24 k-points): 28 s (bands at 197 k-points) and 30 s (bands at 56 k-points) on 16 vCPUs (Intel Xeon).", "r²SCAN single point with band energies, 4 runs (16 atoms, 24 k-points): from 25 s (bands at 1 k-point) to 49 s (bands at 15 k-points) on 4 vCPUs (Intel Xeon), summing to 2.3 min.", "Together these used 2.1 vCPU-hours."]}}